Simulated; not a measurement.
{"formula": "Sr2Ir12Si7", "space_group": "P-6", "property": "plasma frequency and Fermi velocity", "method": {"name": "r²SCAN", "program": "The DFT code and BoltzTraP2 26.3.1", "known_error": "In our tests on 28 metals, its plasma frequencies missed the measured ones by 13% in the median and were mostly too high, most of all in the magnets Fe and FeSn, at 1.7 and 2.6 times the measured."}, "notes": ["BoltzTraP2 interpolated the bands from 578 irreducible k-points. The sums over the Fermi surface are at 300 K, without spin–orbit coupling. The plasma frequency is Drude's, unscreened. All electrons are taken to have one mean free path λ, which isn't calculated. Correlations that make electrons heavier are left out."], "structure": {"cell": {"a": 9.708, "c": 3.919}, "sites": [["Sr", "1a", 0, 0, 0], ["Sr", "1d", "1/3", "2/3", 0.5], ["Ir", "3j", 0.1017, 0.3935, 0], ["Ir", "3j", 0.3962, 0.2169, 0], ["Ir", "3k", 0.0526, 0.771, 0.5], ["Ir", "3k", 0.5375, 0.1046, 0.5], ["Si", "1e", "2/3", "1/3", 0], ["Si", "3j", 0.0736, 0.6262, 0], ["Si", "3k", 0.2669, 0.043, 0.5]], "relaxed_in": "r²SCAN", "starting_structure": "a calculated one from the Alexandria database"}, "values": {"plasma_frequency_eV": 1.73, "rms_fermi_velocity_1e5_m_per_s": 2.11, "resistivity_times_mean_free_path_1e-16_ohm_m2": 39.9, "lowest_plasma_frequency_eV": 1.3, "highest_plasma_frequency_eV": 2.37, "resistivity_times_mean_free_path_along_best_axis_1e-16_ohm_m2": 20.6, "resistivity_times_mean_free_path_along_worst_axis_1e-16_ohm_m2": 75.1}, "ground_state": {"method": "r²SCAN", "program": "dft", "energy_above_hull_meV_per_atom": 0, "magnetic_order": "none"}, "notes_on_the_results": {"notes": ["The plasma frequency is 1.30 eV in the ab plane and 2.37 along c, with a root mean square of 1.73. On their own k-mesh, these sums have 0.39 states per eV and atom at the Fermi level.", "The resistivity times λ is 75.1 × 10⁻¹⁶ Ω m² in the ab plane and 20.6 along c, with a harmonic mean of 39.9."]}, "run_times": {"this_property": ["r²SCAN single point with band energies, 7 runs (21 atoms, 160 k-points): from 13 s (bands at 35 k-points) to 1.7 min (bands at 320 k-points) on 16 vCPUs (AMD EPYC), summing to 7.5 min.", "BoltzTraP2, band interpolation and Boltzmann transport, 4 runs (21 atoms, 7 bands): from 3 s (35 irreducible k-points) to 5 s (578 irreducible k-points) on 4 vCPUs (AMD EPYC), summing to 14 s.", "Together these used 2.0 vCPU-hours."]}}